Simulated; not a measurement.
{"formula": "K3O(NO2)", "space_group": "I4cm", "property": "surface energy and band edges", "of": {"face": "(3 1 0)", "terminations": ["K, with K2O2 at 0.56 Å beneath it as cut", "O, with K at 0.11 Å, O at 0.48 Å and 2 N at 0.95 Å beneath it as cut"]}, "method": {"name": "r²SCAN on a slab, with HSE06 for the band edges that are marked so", "program": "dft", "known_error": "In our tests on ten faces, ionisation energies were on average 0.4 eV off in HSE06 and 0.8 in r²SCAN, and up to 1.1 and 1.7 too low (MgO), and seven faces' affinities 0.3 and 0.4 eV off on average, and up to 0.9 and 1.2; the surface energy is untested."}, "notes": ["The cut isn't flat, but goes round some atoms.", "The cut breaks 18.7 K–O (2.61 to 3.16 Å) and 0.9 K–N (3.03 Å) bonds per nm², for the two new faces together.", "The slab's two sides differ, so its energy and stress are their means, and any pair of numbers is in the order of the terminations.", "The slab is bare and stoichiometric. A learned potential (PET-OMat) chose its cut and starting positions, from which r²SCAN relaxed it, with its middle held. A reconstruction may have been missed."], "caution": "The crystal's structure or ground state is in some doubt; see the notes after the results.", "values": {"mean_surface_energy_J_per_m2": 0.32, "ionisation_energy_eV": [2.2, 2.51], "electron_affinity_eV": [1.88, 2.19], "ionisation_energy_hse06_eV": [2.81, 2.99], "electron_affinity_hse06_eV": [1.5, 1.68], "mean_tensile_surface_stress_averaged_over_directions_N_per_m": 0.2, "outer_atoms_move_out_from_slab_middle_A": [{"K": -0.18}, {"O": -0.13}]}, "structure": {"cell": {"a": 7.157, "c": 10.37}, "sites": [["K", "4a", 0, 0, 0], ["K", "8c", 0.1868, 0.6868, 0.2603], ["N", "4b", 0.5, 0, 0.0314], ["O", "4a", 0, 0, 0.2462], ["O", "8c", 0.1054, 0.6054, 0.9657]], "relaxed_in": "r²SCAN", "starting_structure": "a measured one from the Crystallography Open Database", "slab": {"atoms": 112, "thickness_A": 18.1, "surface_cell": {"a": 10.37, "b": 12.45, "gamma": 114.6}}}, "ground_state": {"method": "r²SCAN", "program": "dft", "energy_above_hull_meV_per_atom": 22, "magnetic_order": "none"}, "notes_on_the_results": {"notes": ["Another cut of this face gives 0.35 J/m², as the mean of its two sides.", "The remaining notes are on the crystal's structure and ground state.", "In r²SCAN, a gap as narrow as this crystal's is often half the real one, or less."]}, "run_times": {"this_property": ["The learned potential PET-OMat, first guess at the structure, which DFT may not use (14 atoms): 10 s on 4 vCPUs (AMD EPYC).", "The learned potential PET-OMat, screening and relaxations of candidate slabs, 4 runs (at most 128 atoms): from 84 s (1 face) to 6.3 min (12 faces) on 16 vCPUs, summing to 14 min.", "r²SCAN single point, 21 runs: from 16 s (42 atoms, 9 k-points, cell with vacuum) to 7.1 min (112 atoms, 30 k-points, cell with vacuum) on 16 vCPUs, summing to 25 min.", "r²SCAN single point, 5 runs: from 16 s (14 atoms, 135 k-points) to 45 s (42 atoms, 6 k-points, cell with vacuum) on 4 vCPUs (AMD EPYC), summing to 2.2 min.", "r²SCAN relaxation in a fixed cell, 8 runs (cell with vacuum): from 37 s (56 atoms, 16 k-points, 6 steps) to 4.5 min (112 atoms, 6 k-points, 9 steps) on 16 vCPUs, summing to 13 min.", "r²SCAN single point with band energies, 4 runs (cell with vacuum): from 62 s (56 atoms, 16 k-points, bands at 13 k-points) to 4.7 min (112 atoms, 9 k-points, bands at 14 k-points) on 16 vCPUs, summing to 9.8 min.", "r²SCAN single point with band energies (14 atoms, 75 k-points, bands at 1 k-point): 11 s on 4 vCPUs (AMD EPYC).", "HSE06 single point with band energies (14 atoms, 75 k-points, bands at 1 k-point): 16 s on 16 vCPUs (AMD EPYC).", "HSE06 single point, 4 runs (cell with vacuum): from 1.8 min (42 atoms, 6 k-points) to 2.8 min (70 atoms, 4 k-points) on 16 vCPUs, summing to 8.5 min.", "Together these used 19 vCPU-hours.", "These runs were for 6 cuts of its faces together."]}}